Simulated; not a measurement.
{"formula": "CoIrAl2", "space_group": "P4/mmm", "property": "magnetic ground state among collinear orders", "method": {"name": "r²SCAN", "program": "dft", "known_error": "On metals of V to Ni other than oxides and halides in our tests, it told rightly whether a magnet has a net moment or is an antiferromagnet in 82 of 96, made strong magnets' net moments 14% too large on average, and gave moments to 13 of 22 that have no magnetic order. Its competing phases and elements may have used any of our builds. Put on one zero, their energies agreed within 0.13 meV per atom in nine of ten, but about one magnetic run in fifty ended in another state."}, "notes": ["The moments are spins alone, and a site's is that within a sphere whose radius is about 0.4 of its atom's shortest bond.", "The values with spin–orbit coupling rest on a further run, with no atom moved and the spins started along c. All the others leave it out.", "r²SCAN puts the magnetic metals Cr, Fe and Co too low in energy beside many of their compounds, so one that has been made can seem unstable, most of all where that element is among its competing phases.", "Plain r²SCAN's moments in the antiferromagnetic metals that we tested were about right where the measured ones are large, but 1 to 2 μB too high where those are about 2 μB or less. Plain r²SCAN also gives moments, small or large, to many metals that have no magnetic order."], "caution": "Some of these results are doubtful; see the notes after them.", "values": {"magnetic_order": "antiferromagnetic", "kind_of_order_is_decided_in_this_method": true, "net_moment_μB_per_formula_unit": 0.0, "site_moments_μB": {"Co": [1.0, -1.0]}, "with_spin_orbit": {"sizes_of_spin_moments_μB": {"Co": 1.0}}, "without_it_on_the_same_k_points": {"sizes_of_spin_moments_μB": {"Co": 1.02}}, "list_of_orders": [{"order": "spins opposed in none of the Co–Co pairs at 2.93 Å and all at 4.15 Å", "energy_meV_per_magnetic_atom": -30}, {"order": "the ground state's order (spins opposed in all of the Co–Co pairs at 2.93 Å and all at 4.15 Å)", "energy_meV_per_magnetic_atom": -28}, {"order": "spins opposed in half of the Co–Co pairs at 2.93 Å and all at 4.15 Å", "energy_meV_per_magnetic_atom": -21}, {"order": "parallel spins (0.7 μB on Co)", "energy_meV_per_magnetic_atom": 0}]}, "structure": {"cell": {"a": 4.169, "c": 2.911}, "sites": [["Co", "1a", 0, 0, 0], ["Ir", "1c", 0.5, 0.5, 0], ["Al", "2e", 0, 0.5, 0.5]], "relaxed_in": "r²SCAN", "starting_structure": "a calculated one from the Open Quantum Materials Database"}, "ground_state": {"method": "r²SCAN", "program": "dft", "energy_above_hull_meV_per_atom": 31}, "notes_on_the_results": {"notes": ["By their coarse meshes of k-points, the list's energies can be several meV off.", "The crystal lies 31 meV per atom above another structure of this formula, one from the Materials Project in space group Fm-3m.", "Spins are opposed in all of the Co–Co pairs at 2.91 Å and in all at 4.17 Å. The spins form alternating (111) layers, 2.1 Å apart.", "This is the lowest state found from ten collinear starts. The list's distances and energies, per Co, are from rougher runs with fewer k-points, on the structure relaxed from parallel spins. With the two compared states relaxed and with the full k-points, this state lies 33 meV per Co below parallel spins. The order that is lowest in the list has no final run to set against this one, so the pattern of the opposed spins is in doubt. The list leaves out further states, from +0.6 up."]}}